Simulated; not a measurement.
{"formula": "Hf2InC", "space_group": "P6_3/mmc", "property": "dilute substitutional solute", "of": {"solute": "Sc"}, "method": {"name": "r²SCAN supercell, relaxed in a fixed cell and corrected for its strain", "program": "dft", "known_error": "In pure non-magnetic metals, plain r²SCAN missed 22 measured heats of solution by 0.13 eV on average and up to 0.5, 32 changes of volume by 0.6 Å³ and up to 3.8, with transition metals' the worst, and 18 bindings with a vacancy by 0.07 eV and up to 0.2, and all three heats at saturation were 0.3 to 0.7 eV too high; no compound was checked."}, "notes": ["One atom of Sc took the place of one of Hf or In or C in a supercell of 72 atoms that repeats every 9.9 Å, and the atoms were relaxed in the fixed cell. Each of three unlike sites was calculated.", "The values leave out spin–orbit coupling."], "caution": "Some of these results are doubtful; see the notes after them.", "values": {"replaces": "Hf", "heat_of_solution_from_its_element_eV": -0.73, "chemical_potential_of_the_replaced_atom_for_that_heat_from_its_element_eV": -0.94, "heat_of_solution_at_saturation_eV": 0.38, "change_of_volume_Å3_per_solute_atom": 2.7}, "structure": {"cell": {"a": 3.314, "c": 14.784}, "sites": [["Hf", "4f", "1/3", "2/3", 0.5824], ["In", "2c", "1/3", "2/3", 0.25], ["C", "2a", 0, 0, 0]], "relaxed_in": "r²SCAN", "starting_structure": "a calculated one from the Materials Project"}, "ground_state": {"method": "r²SCAN", "program": "dft", "energy_above_hull_meV_per_atom": 0, "magnetic_order": "none"}, "notes_on_the_results": {"notes": ["Its heat of solution on Hf is −0.73 eV, counted from hcp Sc (space group P6_3/mmc, ferromagnetic in r²SCAN, unlike the real metal; the moments lower that metal by about 40 meV per Sc atom), so dissolving it gives off heat. That is for the growth of the host that favours the solute most, with a chemical potential, counted from the element at 0 K, of −0.94 eV for Hf, in equilibrium with elemental In and solid Hf₅In₂C₃ (structure by analogy). The heat would be 0.40 eV on In and 6.74 eV on C, in the growth that favours each. So those differences needn't be site preferences. The Sc prefers the site of Hf to that of In by 2.08 eV where the host is grown poorest in Hf, the site of Hf to that of In by 0.19 eV where it is poorest in In, and the site of Hf to that of In by 0.71 eV where it is poorest in C. At saturation the heat on Hf is 0.38 eV, with chemical potentials, counted from the elements at 0 K, of −0.45 eV for Sc and −0.28 eV for Hf, in equilibrium with solid Hf₅In₂C₃ (structure by analogy) and solid ScIn from the Materials Project. That heat depends on how stable solid Hf₅In₂C₃ really is, for which only a predicted structure was used. The higher the heat at saturation, the less dissolves.", "With the Sc on Hf, relaxing moves the nearest atoms: 3 C by 0.02 Å outwards. The Sc ends 0.02 Å off the site, and as nearest neighbours has 3 C at 2.30 Å. By the cell's stress and the host's bulk modulus, each atom of Sc would swell the crystal by 2.7 Å³, or 15% of a mean atom's volume. The Sc has next to no moment.", "On In the Sc would change the volume by +3.6 Å³, and has 6 Hf at 3.16 Å and 6 In at 3.26 Å. On C it would change the volume by +16.1 Å³, ends 0.88 Å off the site, and has 3 Hf at 2.36 to 2.40 Å and 2 C at 2.52 Å.", "No site between the atoms was calculated. Each cell was relaxed again after the Sc had been pushed 0.3 Å off its place, so that no symmetry could hold it. That lowered the cell's energy by 1.08 eV for the lone Sc on C, and the results above are for that form. A lower form may still have been missed. Zero-point motion and the entropy of vibrations are left out."]}, "run_times": {"this_property": ["Choice of a supercell: 3 s on 16 vCPUs (AMD EPYC).", "r²SCAN single point, 3 runs (8 atoms, 1,296 k-points): 21 to 22 s each on 4 vCPUs, summing to 65 s.", "r²SCAN single point, 7 runs (72 atoms): from 78 s to 3.5 min (both of those: 18 k-points, spin-polarised) on 16 vCPUs (AMD EPYC), summing to 16 min.", "r²SCAN single point (72 atoms, 144 k-points): 5.8 min on 32 vCPUs (AMD EPYC).", "r²SCAN relaxation in a fixed cell, 10 runs (72 atoms, 18 k-points): from 40 s (4 steps) to 4.2 min (8 steps) on 16 vCPUs (AMD EPYC), summing to 18 min.", "Together these used 12 vCPU-hours.", "Its runs, timed or not, include those on the perfect crystal, but not any shared ones behind its elements' energies and its competing phases."]}}